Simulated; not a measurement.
{"formula": "KMnBr3", "space_group": "Pnma", "property": "dielectric response", "method": {"name": "r²SCAN+U+rVV10 (U = 1.7 eV on Mn) finite displacements for the vibrations and the Born charges, by forces and Berry phases, and PBEsol+U (U = 3.9 eV on Mn) perturbation theory for the electronic permittivity, at 0 K, in its magnetic order", "program": "dft", "known_error": "In our tests on magnetic insulators, nearly all with a U, PBEsol's electronic permittivity on its own structures was typically 17% above the measured one (17 crystals, whose mean errors ran from 5 to 40%), and in CrN, where it stood in as it does here, both permittivities were about 35% above those of one measured film."}, "notes": ["The indices and the reflectance, at normal incidence, hold well below the gap and above the vibrations, and the polarisability is by Clausius and Mossotti's relation. A single permittivity is a mean over directions, and the single index and the reflectance follow from the mean electronic permittivity. The principal indices are listed lowest first, and the birefringence is their spread.", "Tensors have x along a and y in the plane of a and b, and a Born tensor is that of the atom at its site's listed position, with a row for each direction of the field. An element's sites are numbered in the structure's order.", "The listed frequencies are harmonic, at Γ and transverse, with each degenerate set given once. Stability away from Γ wasn't calculated.", "The remaining notes are on the crystal's structure and ground state.", "In our tests on five chlorides and bromides, the gap in r²SCAN with a U was up to 1.5 eV too narrow.", "r²SCAN+U+rVV10 can choose the wrong magnetic order, or give one to a crystal that really has none."], "caution": "Some of these results are doubtful; see the notes after them.", "structure": {"cell": {"a": 9.228, "b": 4.044, "c": 15.025}, "sites": [["K", "4c", 0.0662, 0.25, 0.1754], ["Mn", "4c", 0.3347, 0.25, 0.9445], ["Br", "4c", 0.2145, 0.25, 0.7892], ["Br", "4c", 0.3315, 0.25, 0.5078], ["Br", "4c", 0.4774, 0.25, 0.1033]], "relaxed_in": "r²SCAN+U+rVV10 (U = 1.7 eV on Mn)", "starting_structure": "a calculated one from the Materials Project"}, "values": {"static_permittivity": 7.75, "electronic_permittivity": 3.6, "ionic_permittivity": 4.15, "refractive_index": 1.9, "principal_refractive_indices": [1.875, 1.889, 1.931], "birefringence": 0.056, "reflectance_below_the_gap": 0.096, "electronic_polarisability_Å3_per_formula_unit": 15.6, "static_permittivity_tensor": [[7.77, 0, 0], [0, 9.0, 0], [0, 0, 6.48]], "electronic_permittivity_tensor": [[3.57, 0, 0], [0, 3.73, 0], [0, 0, 3.51]], "born_charges_e": [{"site": "K", "mean": 1.24, "tensor": [[1.31, 0, -0.05], [0, 1.07, 0], [0.09, 0, 1.34]]}, {"site": "Mn", "mean": 2.29, "tensor": [[2.1, 0, 0.25], [0, 2.71, 0], [0.27, 0, 2.07]]}, {"site": "Br1", "mean": -1.13, "tensor": [[-1.11, 0, -0.22], [0, -0.89, 0], [-0.23, 0, -1.39]]}, {"site": "Br2", "mean": -1.21, "tensor": [[-1.13, 0, -0.27], [0, -1.58, 0], [-0.23, 0, -0.93]]}, {"site": "Br3", "mean": -1.19, "tensor": [[-1.17, 0, -0.16], [0, -1.31, 0], [-0.15, 0, -1.09]]}], "infrared_active_frequencies_cm-1": [32, 47, 58, 62, 66, 77, 86, 98, 109, 109, 112, 113, 115, 121, 123, 128, 149, 150, 164, 176, 198, 226], "permittivity_that_each_adds": [0.02, 0.24, 0.11, 0.02, 0.03, 0.0, 0.11, 0.04, 0.13, 0.13, 0.25, 0.37, 0.44, 0.01, 0.13, 1.38, 0.02, 0.0, 0.41, 0.0, 0.32, 0.0], "other_optical_frequencies_cm-1": [34, 35, 49, 49, 54, 63, 66, 76, 78, 78, 80, 84, 86, 86, 87, 88, 90, 99, 99, 107, 110, 112, 120, 123, 123, 127, 128, 138, 138, 147, 153, 181, 181, 202, 217], "highest_polar_longitudinal_frequency_cm-1": 229}, "ground_state": {"method": "r²SCAN+U+rVV10", "program": "dft", "energy_above_hull_meV_per_atom": 0, "magnetic_order": "antiferromagnetic"}, "notes_on_the_results": {"notes": ["Those differ slightly, which adds to the error of any difference between the runs, and can by itself fail a check.", "Perturbation theory here doesn't take r²SCAN with spin, so the electronic permittivity is PBEsol+U's, on the same structure. HSE06 gave no electronic permittivity. The response to a field didn't converge with the k-points of our usual mesh, and no finer one was run. So PBEsol stood in for HSE06, with a U of 3.9 eV on Mn. In our tests PBEsol+U's value was 8 to 34% above HSE06's in seven magnets, and 81% in one with a narrow gap, so it doesn't compare well with another crystal's in HSE06.", "Of the 4.15 that the ions add to the mean permittivity, 1.38 comes from the vibration at 128 cm⁻¹ (kinetic energy 66% Mn and 33% Br), 0.44 from that at 115 cm⁻¹ (74% K and 26% Br) and 0.41 from that at 164 cm⁻¹ (73% Mn and 26% Br). The lowest vibration that adds 0.1 or more is at 47 cm⁻¹ (76% Br, 14% K and 10% Mn), and adds 0.24. The polar vibrations' mean frequency, weighted by what each adds and taken over inverse squares, is 103 cm⁻¹.", "The lowest optical vibration's kinetic energy is 77% Br and 21% Mn, and the highest one's 73% Mn and 26% Br.", "The structure's symmetry forbids piezoelectricity.", "For comparison, the crystal was relaxed again and calculated wholly in PBEsol, with a U of 3.9 eV on Mn, without dispersion forces. Its volume there is 0.6% larger. Its gap on the k-mesh is then 3.48 eV. That gives a mean electronic permittivity of 3.58 and a static one of 8.40, with the lowest vibration at 28 cm⁻¹. That relaxation, and any run in PBEsol with phonons or Berry phases, count in this record's times, but not in its values.", "A separate calculation in HSE06, on the structure that is given, and free to go on to a finer k-mesh, gave a mean electronic permittivity of 3.32.", "The remaining notes are on the crystal's structure and ground state.", "Learned potentials relaxed some other structures of this formula and put them higher, and DFT didn't calculate them, so one may still be lower."]}, "run_times": {"this_property": ["r²SCAN+U+rVV10 finite-difference Γ-point phonons with their ground state (20 atoms, 16 k-points, spin-polarised): 5.3 min on 16 vCPUs (AMD EPYC).", "r²SCAN+U+rVV10 single point with Berry-phase polarisation, 21 runs (20 atoms, 36 k-points, spin-polarised): 12 to 24 s each on 16 vCPUs (AMD EPYC), summing to 6.3 min.", "HSE06 single point (20 atoms, 6 k-points, spin-polarised): 27 s on 16 vCPUs (AMD EPYC).", "HSE06 DFPT permittivity and Born charges with their ground state (20 atoms, 6 k-points, spin-polarised): 21 min on 32 vCPUs (AMD EPYC).", "PBEsol+U single point (20 atoms, 16 k-points, spin-polarised): 16 s on 4 vCPUs (AMD EPYC).", "PBEsol+U single point, 2 runs (20 atoms, 72 k-points, spin-polarised): 9 to 17 s each on 16 vCPUs (AMD EPYC).", "PBEsol+U single point with band energies, 8 runs (20 atoms, 72 k-points, spin-polarised): from 13 s (bands at 10 k-points) to 25 s (bands at 35 k-points) on 16 vCPUs, summing to 2.7 min.", "PBEsol+U DFPT permittivity and Born charges with their ground state (20 atoms, 6 k-points, spin-polarised): 71 s on 16 vCPUs (AMD EPYC).", "PBEsol+U DFPT permittivity and Born charges with their ground state (20 atoms, 16 k-points, further k-points of its own for the field's response, spin-polarised): 60 s on 16 vCPUs (AMD EPYC).", "PBEsol+U relaxation (20 atoms, 16 k-points, spin-polarised, 5 steps): 9 s on 16 vCPUs (AMD EPYC).", "PBEsol+U DFPT Γ-point phonons, permittivity and Born charges with their ground state (20 atoms, 16 k-points, further k-points of its own for the field's response, spin-polarised): 2.1 min on 16 vCPUs (AMD EPYC).", "Together these used 16 vCPU-hours."]}}